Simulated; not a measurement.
{"series": "A free film of a compound in the phase polar orthorhombic (Pca2₁) with (011) faces, 8 layers of cations thick, at its crystal's own lattice, with 1 × (O²⁻ added on the polarisation's positive face and O²⁻ taken off on its negative one) in the cell", "what_changes": "the compound", "about": "These values are gathered from the members' own records, and the series may have further members that aren't given here. A pair of members is compared in the methods that have both. The methods disagree on it if two put it in opposite orders, each by more than any stated margin, and it's otherwise too close to tell if one is within that margin. Signs are counted likewise. A percentage is null where the mean size is within the margin. Agreement between methods doesn't show that they're right.", "quantities": [{"quantity": "the film's energy over the compound's usual crystal, in meV per cation", "methods_and_checks": ["Single points, in VASP unless another code is named, on r²SCAN+rVV10 structures that the learned potential PET-MAD searched, at 0 K with static nuclei. One-shot HSE06 is HSE06's energy and levels on r²SCAN+rVV10's orbitals, without self-consistency. It hasn't been checked against measurements. A search with twice the effort, from another seed, found a lower form, by over 0.02 J/m², in 3 of 34 films with an ending or moved ions that keep their phase. The largest gain was 0.09 J/m², or 8% of their mean surface energy. The records give the forms so found, but a film with no such start may have missed as much."], "members": [{"member": "HfO2", "note": "A film that we count as having left this phase is 0.19 J/m² lower in r²SCAN+rVV10. Its faces have over 11 μC/cm² of uncancelled charge. Any faces with which it leaves its phase are passed over, so its faces needn't be those that it has at other thicknesses. The bare film that its change counts from is only metastable, 0.36 J/m² over one that has left the phase, in r²SCAN+rVV10. It seems to have split into two opposed polar domains, so no shift is given.", "r²SCAN+rVV10": 669.8, "r²SCAN": 614.7, "PBEsol": 572.1, "LDA": 631.8, "one-shot HSE06": 584.2, "HSE06": 583.1}, {"member": "ZrO2", "note": "A film that we count as having left this phase is 0.18 J/m² lower in r²SCAN+rVV10. Its faces have over 11 μC/cm² of uncancelled charge. Any faces with which it leaves its phase are passed over, so its faces needn't be those that it has at other thicknesses. The bare film that its change counts from is only metastable, 0.37 J/m² over one that has left the phase, in r²SCAN+rVV10. It seems to have split into two opposed polar domains, so no shift is given.", "r²SCAN+rVV10": 603.5, "r²SCAN": 551.6, "PBEsol": 521.9, "LDA": 584.3, "one-shot HSE06": 538.2, "HSE06": 538.1}, {"member": "Hf0.5Zr0.5O2", "note": "A film that we count as having left this phase is 0.18 J/m² lower in r²SCAN+rVV10. Its faces have over 11 μC/cm² of uncancelled charge. Any faces with which it leaves its phase are passed over, so its faces needn't be those that it has at other thicknesses. The bare film that its change counts from is only metastable, 0.35 J/m² over one that has left the phase, in r²SCAN+rVV10. It seems to have split into two opposed polar domains, so no shift is given.", "r²SCAN+rVV10": 631.8, "r²SCAN": 578.3, "PBEsol": 543.6, "LDA": 604.8, "one-shot HSE06": 557.2, "HSE06": 556.7}], "agreement": {"margin": 3.0, "all methods": {"on_each_member's_sign": {"agree": 3, "disagree": 0}, "on_each_pair's_order": {"agree": 3, "disagree": 0}}, "r²SCAN against r²SCAN+rVV10": {"on_each_member's_sign": {"agree": 3, "disagree": 0}, "on_each_pair's_order": {"agree": 3, "disagree": 0}, "mean_difference": -53.5, "mean_absolute_difference_as_percent_of_the_mean_size": 8.4, "mean_absolute_difference_in_changes_between_members_as_percent_of_their_mean_size": 4.8}, "PBEsol against r²SCAN+rVV10": {"on_each_member's_sign": {"agree": 3, "disagree": 0}, "on_each_pair's_order": {"agree": 3, "disagree": 0}, "mean_difference": -89.2, "mean_absolute_difference_as_percent_of_the_mean_size": 14.0, "mean_absolute_difference_in_changes_between_members_as_percent_of_their_mean_size": 24.3}, "LDA against r²SCAN+rVV10": {"on_each_member's_sign": {"agree": 3, "disagree": 0}, "on_each_pair's_order": {"agree": 3, "disagree": 0}, "mean_difference": -28.1, "mean_absolute_difference_as_percent_of_the_mean_size": 4.4, "mean_absolute_difference_in_changes_between_members_as_percent_of_their_mean_size": 28.4}, "one-shot HSE06 against r²SCAN+rVV10": {"on_each_member's_sign": {"agree": 3, "disagree": 0}, "on_each_pair's_order": {"agree": 3, "disagree": 0}, "mean_difference": -75.2, "mean_absolute_difference_as_percent_of_the_mean_size": 11.8, "mean_absolute_difference_in_changes_between_members_as_percent_of_their_mean_size": 30.6}, "HSE06 against r²SCAN+rVV10": {"on_each_member's_sign": {"agree": 3, "disagree": 0}, "on_each_pair's_order": {"agree": 3, "disagree": 0}, "mean_difference": -75.7, "mean_absolute_difference_as_percent_of_the_mean_size": 11.9, "mean_absolute_difference_in_changes_between_members_as_percent_of_their_mean_size": 32.1}}}, {"quantity": "the film's gap, in eV", "methods_and_checks": ["Single points, in VASP unless another code is named, on r²SCAN+rVV10 structures that the learned potential PET-MAD searched, at 0 K with static nuclei. One-shot HSE06 is HSE06's energy and levels on r²SCAN+rVV10's orbitals, without self-consistency. The crystals' ionisation energies in HSE06, one-shot or self-consistent, against 9 from photoemission on oxides and GaN: 7% off on average (our mark is 10%), and 3 are too large in size; the changes between them are 71% off (mark 50%), and 24 of 27 go the right way. This missed our marks. A search with twice the effort, from another seed, found a lower form, by over 0.02 J/m², in 3 of 34 films with an ending or moved ions that keep their phase. The largest gain was 0.09 J/m², or 8% of their mean surface energy. The records give the forms so found, but a film with no such start may have missed as much. One-shot gaps are wider than self-consistent ones by 10% in TiO2, 32% in CeO2, and within 5% of them in our other compounds that had both."], "members": [{"member": "HfO2", "note": "A film that we count as having left this phase is 0.19 J/m² lower in r²SCAN+rVV10. Its faces have over 11 μC/cm² of uncancelled charge. Any faces with which it leaves its phase are passed over, so its faces needn't be those that it has at other thicknesses. The bare film that its change counts from is only metastable, 0.36 J/m² over one that has left the phase, in r²SCAN+rVV10. It seems to have split into two opposed polar domains, so no shift is given.", "r²SCAN+rVV10": 3.57, "one-shot HSE06": 4.57, "HSE06": 4.35}, {"member": "ZrO2", "note": "A film that we count as having left this phase is 0.18 J/m² lower in r²SCAN+rVV10. Its faces have over 11 μC/cm² of uncancelled charge. Any faces with which it leaves its phase are passed over, so its faces needn't be those that it has at other thicknesses. The bare film that its change counts from is only metastable, 0.37 J/m² over one that has left the phase, in r²SCAN+rVV10. It seems to have split into two opposed polar domains, so no shift is given.", "r²SCAN+rVV10": 3.65, "one-shot HSE06": 4.82, "HSE06": 4.58}, {"member": "Hf0.5Zr0.5O2", "note": "A film that we count as having left this phase is 0.18 J/m² lower in r²SCAN+rVV10. Its faces have over 11 μC/cm² of uncancelled charge. Any faces with which it leaves its phase are passed over, so its faces needn't be those that it has at other thicknesses. The bare film that its change counts from is only metastable, 0.35 J/m² over one that has left the phase, in r²SCAN+rVV10. It seems to have split into two opposed polar domains, so no shift is given.", "r²SCAN+rVV10": 3.72, "one-shot HSE06": 4.83, "HSE06": 4.59}], "agreement": {"margin": 0.05, "all methods": {"on_each_member's_sign": {"agree": 3, "disagree": 0}, "on_each_pair's_order": {"agree": 2, "disagree": 0, "too_close_to_tell": 1}}, "one-shot HSE06 against r²SCAN+rVV10": {"on_each_member's_sign": {"agree": 3, "disagree": 0}, "on_each_pair's_order": {"agree": 2, "disagree": 0, "too_close_to_tell": 1}, "mean_difference": 1.09, "mean_absolute_difference_as_percent_of_the_mean_size": 30.0, "mean_absolute_difference_in_changes_between_members_as_percent_of_their_mean_size": 113.3}, "HSE06 against r²SCAN+rVV10": {"on_each_member's_sign": {"agree": 3, "disagree": 0}, "on_each_pair's_order": {"agree": 2, "disagree": 0, "too_close_to_tell": 1}, "mean_difference": 0.86, "mean_absolute_difference_as_percent_of_the_mean_size": 23.6, "mean_absolute_difference_in_changes_between_members_as_percent_of_their_mean_size": 100.0}}}, {"quantity": "the energy of the change from the bare film, in eV for each pair of charges", "methods_and_checks": ["Single points, in VASP unless another code is named, on r²SCAN+rVV10 structures that the learned potential PET-MAD searched, at 0 K with static nuclei. One-shot HSE06 is HSE06's energy and levels on r²SCAN+rVV10's orbitals, without self-consistency. It hasn't been checked against measurements. A search with twice the effort, from another seed, found a lower form, by over 0.02 J/m², in 3 of 34 films with an ending or moved ions that keep their phase. The largest gain was 0.09 J/m², or 8% of their mean surface energy. The records give the forms so found, but a film with no such start may have missed as much."], "members": [{"member": "HfO2", "note": "A film that we count as having left this phase is 0.19 J/m² lower in r²SCAN+rVV10. Its faces have over 11 μC/cm² of uncancelled charge. Any faces with which it leaves its phase are passed over, so its faces needn't be those that it has at other thicknesses. The bare film that its change counts from is only metastable, 0.36 J/m² over one that has left the phase, in r²SCAN+rVV10. It seems to have split into two opposed polar domains, so no shift is given.", "r²SCAN+rVV10": 0.005, "r²SCAN": 0.095, "PBEsol": 0.066, "LDA": 0.154, "one-shot HSE06": 0.174, "HSE06": 0.182}, {"member": "ZrO2", "note": "A film that we count as having left this phase is 0.18 J/m² lower in r²SCAN+rVV10. Its faces have over 11 μC/cm² of uncancelled charge. Any faces with which it leaves its phase are passed over, so its faces needn't be those that it has at other thicknesses. The bare film that its change counts from is only metastable, 0.37 J/m² over one that has left the phase, in r²SCAN+rVV10. It seems to have split into two opposed polar domains, so no shift is given.", "r²SCAN+rVV10": -0.049, "r²SCAN": 0.044, "PBEsol": 0.084, "LDA": 0.197, "one-shot HSE06": 0.212, "HSE06": 0.215}, {"member": "Hf0.5Zr0.5O2", "note": "A film that we count as having left this phase is 0.18 J/m² lower in r²SCAN+rVV10. Its faces have over 11 μC/cm² of uncancelled charge. Any faces with which it leaves its phase are passed over, so its faces needn't be those that it has at other thicknesses. The bare film that its change counts from is only metastable, 0.35 J/m² over one that has left the phase, in r²SCAN+rVV10. It seems to have split into two opposed polar domains, so no shift is given.", "r²SCAN+rVV10": -0.03, "r²SCAN": 0.063, "PBEsol": 0.085, "LDA": 0.197, "one-shot HSE06": 0.205, "HSE06": 0.212}], "agreement": {"margin": 0.03, "all methods": {"on_each_member's_sign": {"agree": 0, "disagree": 1, "too_close_to_tell": 2}, "on_each_pair's_order": {"agree": 0, "disagree": 2, "too_close_to_tell": 1}}, "r²SCAN against r²SCAN+rVV10": {"on_each_member's_sign": {"agree": 0, "disagree": 1, "too_close_to_tell": 2}, "on_each_pair's_order": {"agree": 2, "disagree": 0, "too_close_to_tell": 1}, "mean_difference": 0.092, "mean_absolute_difference_as_percent_of_the_mean_size": null, "mean_absolute_difference_in_changes_between_members_as_percent_of_their_mean_size": 5.6}, "PBEsol against r²SCAN+rVV10": {"on_each_member's_sign": {"agree": 0, "disagree": 1, "too_close_to_tell": 2}, "on_each_pair's_order": {"agree": 0, "disagree": 0, "too_close_to_tell": 3}, "mean_difference": 0.103, "mean_absolute_difference_as_percent_of_the_mean_size": null, "mean_absolute_difference_in_changes_between_members_as_percent_of_their_mean_size": 133.3}, "LDA against r²SCAN+rVV10": {"on_each_member's_sign": {"agree": 0, "disagree": 1, "too_close_to_tell": 2}, "on_each_pair's_order": {"agree": 0, "disagree": 2, "too_close_to_tell": 1}, "mean_difference": 0.207, "mean_absolute_difference_as_percent_of_the_mean_size": null, "mean_absolute_difference_in_changes_between_members_as_percent_of_their_mean_size": 179.6}, "one-shot HSE06 against r²SCAN+rVV10": {"on_each_member's_sign": {"agree": 0, "disagree": 1, "too_close_to_tell": 2}, "on_each_pair's_order": {"agree": 0, "disagree": 2, "too_close_to_tell": 1}, "mean_difference": 0.222, "mean_absolute_difference_as_percent_of_the_mean_size": null, "mean_absolute_difference_in_changes_between_members_as_percent_of_their_mean_size": 170.4}, "HSE06 against r²SCAN+rVV10": {"on_each_member's_sign": {"agree": 0, "disagree": 1, "too_close_to_tell": 2}, "on_each_pair's_order": {"agree": 0, "disagree": 1, "too_close_to_tell": 2}, "mean_difference": 0.228, "mean_absolute_difference_as_percent_of_the_mean_size": null, "mean_absolute_difference_in_changes_between_members_as_percent_of_their_mean_size": 161.1}}}, {"quantity": "the vacuum's level beside the polarisation's negative face, over that beside its positive one, in eV", "methods_and_checks": ["Single points, in VASP unless another code is named, on r²SCAN+rVV10 structures that the learned potential PET-MAD searched, at 0 K with static nuclei. One-shot HSE06 is HSE06's energy and levels on r²SCAN+rVV10's orbitals, without self-consistency. It hasn't been checked against measurements. A search with twice the effort, from another seed, found a lower form, by over 0.02 J/m², in 3 of 34 films with an ending or moved ions that keep their phase. The largest gain was 0.09 J/m², or 8% of their mean surface energy. The records give the forms so found, but a film with no such start may have missed as much."], "members": [{"member": "HfO2", "note": "A film that we count as having left this phase is 0.19 J/m² lower in r²SCAN+rVV10. Its faces have over 11 μC/cm² of uncancelled charge. Any faces with which it leaves its phase are passed over, so its faces needn't be those that it has at other thicknesses. The bare film that its change counts from is only metastable, 0.36 J/m² over one that has left the phase, in r²SCAN+rVV10. It seems to have split into two opposed polar domains, so no shift is given.", "r²SCAN+rVV10": -1.67, "r²SCAN": -1.68, "PBEsol": -1.53, "LDA": -1.52}, {"member": "ZrO2", "note": "A film that we count as having left this phase is 0.18 J/m² lower in r²SCAN+rVV10. Its faces have over 11 μC/cm² of uncancelled charge. Any faces with which it leaves its phase are passed over, so its faces needn't be those that it has at other thicknesses. The bare film that its change counts from is only metastable, 0.37 J/m² over one that has left the phase, in r²SCAN+rVV10. It seems to have split into two opposed polar domains, so no shift is given.", "r²SCAN+rVV10": -1.43, "r²SCAN": -1.44, "PBEsol": -1.31, "LDA": -1.31}, {"member": "Hf0.5Zr0.5O2", "note": "A film that we count as having left this phase is 0.18 J/m² lower in r²SCAN+rVV10. Its faces have over 11 μC/cm² of uncancelled charge. Any faces with which it leaves its phase are passed over, so its faces needn't be those that it has at other thicknesses. The bare film that its change counts from is only metastable, 0.35 J/m² over one that has left the phase, in r²SCAN+rVV10. It seems to have split into two opposed polar domains, so no shift is given.", "r²SCAN+rVV10": -1.46, "r²SCAN": -1.46, "PBEsol": -1.32, "LDA": -1.33}], "agreement": {"margin": 0.05, "all methods": {"on_each_member's_sign": {"agree": 3, "disagree": 0}, "on_each_pair's_order": {"agree": 2, "disagree": 0, "too_close_to_tell": 1}}, "r²SCAN against r²SCAN+rVV10": {"on_each_member's_sign": {"agree": 3, "disagree": 0}, "on_each_pair's_order": {"agree": 2, "disagree": 0, "too_close_to_tell": 1}, "mean_difference": -0.00667, "mean_absolute_difference_as_percent_of_the_mean_size": 0.4, "mean_absolute_difference_in_changes_between_members_as_percent_of_their_mean_size": 4.2}, "PBEsol against r²SCAN+rVV10": {"on_each_member's_sign": {"agree": 3, "disagree": 0}, "on_each_pair's_order": {"agree": 2, "disagree": 0, "too_close_to_tell": 1}, "mean_difference": 0.133, "mean_absolute_difference_as_percent_of_the_mean_size": 8.8, "mean_absolute_difference_in_changes_between_members_as_percent_of_their_mean_size": 8.3}, "LDA against r²SCAN+rVV10": {"on_each_member's_sign": {"agree": 3, "disagree": 0}, "on_each_pair's_order": {"agree": 2, "disagree": 0, "too_close_to_tell": 1}, "mean_difference": 0.133, "mean_absolute_difference_as_percent_of_the_mean_size": 8.8, "mean_absolute_difference_in_changes_between_members_as_percent_of_their_mean_size": 12.5}}}]}